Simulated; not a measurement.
{"formula": "YCu2GeSi", "space_group": "I4mm", "property": "plasma frequency and Fermi velocity", "method": {"name": "r²SCAN", "program": "The DFT code and BoltzTraP2 26.3.1", "known_error": "In our tests on 28 metals, its plasma frequencies missed the measured ones by 13% in the median and were mostly too high, most of all in the magnets Fe and FeSn, at 1.7 and 2.6 times the measured."}, "notes": ["BoltzTraP2 interpolated the bands from 264 irreducible k-points. The sums over the Fermi surface are at 300 K, without spin–orbit coupling. The plasma frequency is Drude's, unscreened. All electrons are taken to have one mean free path λ, which isn't calculated. Correlations that make electrons heavier are left out."], "values": {"plasma_frequency_eV": 4.82, "rms_fermi_velocity_1e5_m_per_s": 7.81, "resistivity_times_mean_free_path_1e-16_ohm_m2": 17.4, "lowest_plasma_frequency_eV": 4.57, "highest_plasma_frequency_eV": 4.94, "resistivity_times_mean_free_path_along_best_axis_1e-16_ohm_m2": 16.3, "resistivity_times_mean_free_path_along_worst_axis_1e-16_ohm_m2": 17.9}, "structure": {"cell": {"a": 3.999, "c": 10.079}, "sites": [["Y", "2a", 0, 0, 0], ["Cu", "4b", 0, 0.5, 0.2437], ["Ge", "2a", 0, 0, 0.382], ["Si", "2a", 0, 0, 0.6199]], "relaxed_in": "r²SCAN", "starting_structure": "a calculated one from the Open Quantum Materials Database"}, "ground_state": {"method": "r²SCAN", "program": "dft", "energy_above_hull_meV_per_atom": 0, "magnetic_order": "none"}, "notes_on_the_results": {"notes": ["The plasma frequency is 4.94 eV in the ab plane and 4.57 along c, with a root mean square of 4.82. On their own k-mesh, these sums have 0.23 states per eV and atom at the Fermi level.", "The resistivity times λ is 17.9 × 10⁻¹⁶ Ω m² in the ab plane and 16.3 along c, with a harmonic mean of 17.4."]}, "run_times": {"this_property": ["r²SCAN single point with band energies, 3 runs (5 atoms, 576 k-points): from 22 s (bands at 89 k-points) to 34 s (bands at 264 k-points) on 4 vCPUs (AMD EPYC), summing to 81 s.", "BoltzTraP2, band interpolation and Boltzmann transport, 2 runs (5 atoms): 7 s (2 bands, 89 irreducible k-points) and 9 s (3 bands, 264 irreducible k-points) on 4 vCPUs (Intel Xeon).", "Together these used 6.5 vCPU-minutes."]}}